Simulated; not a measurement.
{"formula": "CoNiIrGa", "space_group": "F-43m", "property": "magnetic ground state among collinear orders", "method": {"name": "r²SCAN", "program": "dft", "known_error": "On metals of V to Ni other than oxides and halides in our tests, it told rightly whether a magnet has a net moment or is an antiferromagnet in 82 of 96, made strong magnets' net moments 14% too large on average, and gave moments to 13 of 22 that have no magnetic order. Its competing phases and elements may have used any of our builds. Put on one zero, their energies agreed within 0.13 meV per atom in nine of ten, but about one magnetic run in fifty ended in another state."}, "notes": ["The moments are spins alone, and a site's is that within a sphere whose radius is about 0.4 of its atom's shortest bond.", "The values with spin–orbit coupling rest on a further run, with no atom moved and the spins started along c. All the others leave it out.", "Moments that are too large can reverse the polarisation's sign, as they do in iron.", "r²SCAN puts the magnetic metals Cr, Fe and Co too low in energy beside many of their compounds, so one that has been made can seem unstable, most of all where that element is among its competing phases.", "In our tests r²SCAN made most magnetic metals' net moments too large, a few by over half. A weak moment can be several times too large, and even a large one may not be real."], "caution": "Some of these results are doubtful; see the notes after them.", "values": {"magnetic_order": "ferromagnetic", "kind_of_order_is_decided_in_this_method": true, "net_moment_μB_per_formula_unit": 2.69, "magnetisation_T": 0.63, "site_moments_μB": {"Co": 1.74, "Ni": 0.91, "Ir": 0.29, "Ga": -0.04}, "spin_polarisation_at_fermi_level_percent": -32, "with_spin_orbit": {"sizes_of_spin_moments_μB": {"Co": 1.73, "Ni": 0.89, "Ir": 0.26}, "net_spin_moment_μB_per_formula_unit": 2.63}, "without_it_on_the_same_k_points": {"sizes_of_spin_moments_μB": {"Co": 1.73, "Ni": 0.9, "Ir": 0.27}, "net_spin_moment_μB_per_formula_unit": 2.64}, "list_of_orders": [{"order": "parallel spins", "energy_meV_per_magnetic_atom": 0}, {"order": "spins opposed in 1/4 of the Co–Ni pairs at 2.53 Å, none of the Ni–Ni pairs at 4.13 Å and 1/4 of the Co–Ni pairs at 4.84 Å", "energy_meV_per_magnetic_atom": 52}, {"order": "spins opposed in 1/4 of the Co–Ni pairs at 2.53 Å, half of the Ni–Ni pairs at 4.13 Å and 3/4 of the Co–Ni pairs at 4.84 Å", "energy_meV_per_magnetic_atom": 58}]}, "structure": {"cell": {"a": 5.845}, "sites": [["Co", "4a", 0, 0, 0], ["Ni", "4c", 0.25, 0.25, 0.25], ["Ir", "4b", 0.5, 0.5, 0.5], ["Ga", "4d", 0.75, 0.75, 0.75]], "relaxed_in": "r²SCAN", "starting_structure": "a calculated one from the Open Quantum Materials Database"}, "ground_state": {"method": "r²SCAN", "program": "dft", "energy_above_hull_meV_per_atom": 70}, "notes_on_the_results": {"notes": ["By their coarse meshes of k-points, the list's energies can be several meV off.", "The polarisation is averaged over about 0.1 eV, and is negative since it favours the minority spin.", "This is the lowest state found from ten collinear starts. The list's distances and energies, per Co or Ni atom, are from rougher runs with fewer k-points, on the structure relaxed from parallel spins. With the two compared states relaxed and with the full k-points, the best other state of short period (spins opposed in 1/4 of the Co–Ni pairs at 2.53 Å, half of Ni–Ni at 4.13 Å and 3/4 of Co–Ni at 4.84 Å) lies 58 meV per Co or Ni atom higher. An order that turns over less often, as with two layers up and two down, or unevenly, as with one spin in four, lies closer to parallel spins, at +52 meV per Co or Ni atom in the rougher runs, but isn't counted as the best other state. The list leaves out further states, from +67 up."]}}